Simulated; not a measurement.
{"property": "formation energy and charge levels of a defect in a 2D semiconductor or insulator", "host": "monolayer InSe (GaSe type)", "formula": "InSe", "defect": "Cu on a site of In beside a vacancy on a site of Se", "symbol": "Cu_In–v_Se", "series": ["Atoms on a site of In, beside a vacancy on a site of Se, in monolayer InSe, with what is put in changing", "Monolayers with Cu on the site of a cation beside a vacancy on the site of an anion, with the host changing"], "method": "Plane-wave PAW DFT in our DFT code, on a free-standing monolayer that repeats only in its plane, with no symmetry and no vibrations. r²SCAN+rVV10 made 87 rough relaxations in a cell of 36 sites at one k-point, from different sites, remade bonds, random moves and net spins, and from the lowest neutral shapes among 120 relaxations in a learned potential. The search had no starts from the learned potential PET-MAD. In 3,051 other cases its starts gave a neutral form over 0.1 eV (4% of a typical gap) below the other first starts' in 1.0%, and such a form of another defect in 2.4%. That test covered only neutral states. r²SCAN+rVV10 relaxed the lowest few at each charge in the main cell of 144 sites at Γ, and HSE06, which has no dispersion here, relaxed the lowest few of those, and each charge's shape at the next. r²SCAN+rVV10 also tried HSE06's lowest. rev-vdW-DF2 relaxed only r²SCAN+rVV10's lowest, or failing that HSE06's. Each of these three functionals has its own lattice, which is held. Forces were brought under 0.025 eV/Å. The charges from −2 to +2 were tried. The screened hybrid is a single point on HSE06's structure. It is r²SCAN with a share of exact exchange that follows the sheet's calculated screening, from 14% at short range to 100% at long range. Spin–orbit coupling is only in the values that name it, which are single points with any moment along the normal. Each listed charge's lowest state in the main cell was tested by our DFT code's search for lower electronic states. A charged cell is corrected to a lone defect by our own form of the dielectric-slab correction (after Komsa and others, Phys. Rev. X 4, 031044), with r²SCAN+rVV10's static polarisabilities and the far atoms' potentials.", "lab_check_and_known_error": "This kind missed its lab check for levels, sites and ionisation energies, and passed it for the type of doping. The levels were measured by tunnelling in Mo and W dichalcogenides on substrates, while these sheets are free, and are themselves uncertain by 0.1 to 0.35 eV. With spin–orbit shifts added, HSE06's one-electron levels missed 21 measured depths by 0.30 eV on average (14% of the gap, against a mark of 10%), mostly by being shallower, and ordered 87% of clearly different pairs rightly. Its charge transition levels missed 12 by 0.29 eV (15%), the screened hybrid's by 0.27 (14%), and both ordered only 55% rightly. HSE06 had the measured type of doping in 24 of 26 cases, and the site, shape or spin in 10 of 14, some of them measured on thicker crystals, and two hosts' ionisation energies missed by 3% on average. Before doubtful measurements were set aside those were 25 of 29, 10 of 15 and, for three hosts, 6%. No formation energy was checked against a measurement. In r²SCAN+rVV10, and mostly in Mo and W dichalcogenides, a cell about twice as large moved formation energies and levels by 0.02 eV on average (under 1% of the mean energy or gap), though a shallow carrier's can move by 0.2. In that functional VASP repeated 49 formation energies to 0.02 eV on average (0.7% of their mean size), and 99 levels to under 0.01 eV (0.3% of the gap). In 59 cases from across this kind, a search with three times the starts found an HSE06 state that was over 0.1 eV lower (4% of a typical gap) at 10 of 195 charges, by up to 0.85 eV, though at none in a Mo or W dichalcogenide.", "definitions": "A defect counts as named while its guests stay near their sites and no other atom leaves its own by most of a bond. Other defects of the same atoms, such as swaps, weren't searched in full. Charge transition levels are thermodynamic, between the lowest shapes and spins found at each charge, and include the weakly screened energy of charging a sheet in vacuum. Of the band gaps, only the screened hybrid's and G₀W₀'s have that energy too, so a level just beyond another method's edge (a negative depth) can be inside a free sheet's gap. The screened hybrid's depths can be a few tenths of an eV too large, as its gap is mostly wider than G₀W₀'s and lacks spin–orbit coupling. A substrate or a dielectric would narrow the gap, and make donors and acceptors shallower. A carrier spreads over the cell if its mean weight on the outer half of the atoms is over 60% of that on all. A charge that is only such a carrier isn't counted, and a method that doesn't hold a charge has no value for its levels. A defect that is positive at mid-gap acts as a donor, and one that is negative as an acceptor, while a neutral one may still be a deep trap. There two charges are given where a level lies within 0.1 eV, and a neutral defect's spread carrier counts as given up. The screening length is 2π times the in-plane polarisability. One-electron levels are Kohn–Sham eigenvalues above that method's valence band, aligned by the far atoms with no charge correction. They're among the ten bands on either side of the last filled one, less those that spread over the cell. Without spin or spin–orbit coupling each holds two electrons. HSE06's solid reservoirs have r²SCAN+rVV10's cells, which are scaled to its own minimum unless they hold layers, chains or molecules. In a limit that is rich in one of the host's elements, the monolayer sets the other's, and no further compound is considered. A method in which the monolayer is unstable against its elements has no such limits. Heights count from the bent sheet, and nearest atoms are in Å from the defect's middle, with z along the normal. Moments are Hirshfeld's. A small v is a vacancy.", "notes": ["Cu_In–v_Se(0) is counted, in r²SCAN+rVV10 and the runs that start from it, with another shape. There: One Se lies 1.21 Å from the sheet's middle plane, with 1 Cu at 2.43 Å and 3 In at 2.72, 2.76 and 2.89 Å. One Cu lies 0.43 Å outwards and 1.06 Å sideways from a site of In, with 2 Se at 2.43 and 2.48 Å and 2 In at 2.66 and 2.76 Å. From it, that site's other neighbours are 1 In at 3.42 Å. A site of Se is empty, and around it In–In is 3.32 Å, against 4.01 Å in the perfect sheet. A site of Se is empty, and around it In–In is 4.20 Å, against 4.01 Å in the perfect sheet. The sheet bends by 0.2 Å across the cell.", "In HSE06 the charge +2 is stable over less than 0.15 eV, which is within the method's error.", "In HSE06 the charge -2 is stable over less than 0.15 eV, which is within the method's error."], "host_values": {"lattice_constants_Å": {"HSE06": [4.039], "r²SCAN+rVV10": [4.007], "rev-vdW-DF2": [4.049]}, "bonds_in_HSE06_Å": {"In–Se": [2.65], "In–In": [2.8]}, "band_gap_eV": {"HSE06": 2.27, "screened hybrid": 3.18, "r²SCAN+rVV10": 2.07, "rev-vdW-DF2": 1.46, "r²SCAN+rVV10 with spin–orbit coupling": 2.05, "G₀W₀ from r²SCAN, on HSE06's structure": 3.02}, "valence_band_from_the_vacuum_eV": {"HSE06": -6.43, "screened hybrid": -6.95, "r²SCAN+rVV10": -6.27, "rev-vdW-DF2": -6.16, "r²SCAN+rVV10 with spin–orbit coupling": -6.24}, "static_screening_length_in_r²SCAN+rVV10_Å": 40.1, "carriers_trapped_by_the_perfect_sheet": {"about": "In the same cells and methods, the sheet with no defect was searched for a pair of holes or of electrons that traps itself, from joined atoms and broken bonds, and in HSE06 for a single carrier, from a few distortions. A positive depth means that they are lower trapped than in the band, and a negative one that the state is metastable. No barrier to trapping was calculated, and none of this was checked against a measurement.", "states": [{"carriers": "a hole", "structure_in_HSE06": "No bond is made or broken. The largest moment is 0.09 μB, on Se.", "transition": "(+1/0)", "above_the_valence_band_eV": {"HSE06": -0.24, "screened hybrid": 0.2}}, {"carriers": "two holes", "structure_in_HSE06": "One In lies 1.09 Å outwards from a site of In, with 3 Se at 2.52 Å. One In lies 1.09 Å outwards from a site of In, with 3 Se at 2.52 Å. Those two sites are 2.80 Å apart, one above the other.", "transition": "(+2/0)", "above_the_valence_band_eV": {"HSE06": -0.41, "screened hybrid": -0.05, "r²SCAN+rVV10": -0.74}}]}, "formation_energy_eV_per_formula_unit": {"HSE06": -1.29, "r²SCAN+rVV10": -1.2, "rev-vdW-DF2": -0.89}}, "formation_energy_when_neutral_eV": {"caution": "Some of these results are doubtful; see the notes after them.", "from fcc Cu, solid In (I4/mmm) and solid Se (P3_121)": {"HSE06": 3.68, "r²SCAN+rVV10": 3.92, "rev-vdW-DF2": 3.28}, "on the two limits": "They are lower bounds, since a guest's own compounds with the host's elements may form first, which can raise them by several eV.", "In-rich, with Cu from fcc Cu": {"HSE06": 2.38, "r²SCAN+rVV10": 2.72, "rev-vdW-DF2": 2.39}, "Se-rich, with Cu from fcc Cu": {"HSE06": 2.38, "r²SCAN+rVV10": 2.72, "rev-vdW-DF2": 2.39}, "notes_on_the_results": {"caution": ["At the charge 0, r²SCAN+rVV10 has another shape or spin than HSE06, and rev-vdW-DF2 starts from that."]}}, "energy_to_part_it_into_its_two_neutral_defects_eV": {"HSE06": 0.32, "r²SCAN+rVV10": 0.38, "rev-vdW-DF2": 0.3}, "charge_with_the_Fermi_level_at_mid_gap": {"HSE06": "0", "screened hybrid": "0", "r²SCAN+rVV10": "0", "rev-vdW-DF2": "0"}, "charges_stable_within_the_gap": {"HSE06": [2, 1, 0, -1, -2], "screened hybrid": [2, 1, 0, -1, -2]}, "charge_transition_levels": [{"transition": "(+2/+1)", "from_the_vacuum_eV": {"HSE06": -6.31, "screened hybrid": -6.55, "r²SCAN+rVV10": -6.58, "rev-vdW-DF2": -6.53, "r²SCAN+rVV10 with spin–orbit coupling": -6.58}, "above_the_valence_band_eV": {"HSE06": 0.12, "screened hybrid": 0.4, "r²SCAN+rVV10": -0.31, "rev-vdW-DF2": -0.38, "r²SCAN+rVV10 with spin–orbit coupling": -0.34}, "below_the_conduction_band_eV": {"HSE06": 2.14, "screened hybrid": 2.78, "r²SCAN+rVV10": 2.38, "rev-vdW-DF2": 1.84, "r²SCAN+rVV10 with spin–orbit coupling": 2.39}}, {"transition": "(+1/0)", "caution": "Some of these results are doubtful; see the notes after them.", "from_the_vacuum_eV": {"HSE06": -5.76, "screened hybrid": -5.77, "r²SCAN+rVV10": -5.96, "rev-vdW-DF2": -5.92, "r²SCAN+rVV10 with spin–orbit coupling": -5.94}, "above_the_valence_band_eV": {"HSE06": 0.67, "screened hybrid": 1.18, "r²SCAN+rVV10": 0.31, "rev-vdW-DF2": 0.24, "r²SCAN+rVV10 with spin–orbit coupling": 0.3}, "below_the_conduction_band_eV": {"HSE06": 1.59, "screened hybrid": 2.0, "r²SCAN+rVV10": 1.76, "rev-vdW-DF2": 1.22, "r²SCAN+rVV10 with spin–orbit coupling": 1.75}, "notes_on_the_results": {"caution": ["At the charge 0, r²SCAN+rVV10 has another shape or spin than HSE06, and rev-vdW-DF2 starts from that."]}}, {"transition": "(0/-1)", "caution": "Some of these results are doubtful; see the notes after them.", "from_the_vacuum_eV": {"HSE06": -4.83, "screened hybrid": -5.0, "r²SCAN+rVV10": -4.89, "rev-vdW-DF2": -4.99, "r²SCAN+rVV10 with spin–orbit coupling": -4.9}, "above_the_valence_band_eV": {"HSE06": 1.6, "screened hybrid": 1.94, "r²SCAN+rVV10": 1.38, "rev-vdW-DF2": 1.17, "r²SCAN+rVV10 with spin–orbit coupling": 1.34}, "below_the_conduction_band_eV": {"HSE06": 0.66, "screened hybrid": 1.23, "r²SCAN+rVV10": 0.7, "rev-vdW-DF2": 0.29, "r²SCAN+rVV10 with spin–orbit coupling": 0.7}, "notes_on_the_results": {"caution": ["At the charge 0, r²SCAN+rVV10 has another shape or spin than HSE06, and rev-vdW-DF2 starts from that."]}}, {"transition": "(-1/-2)", "from_the_vacuum_eV": {"HSE06": -4.29, "screened hybrid": -4.3, "r²SCAN+rVV10": -4.24, "rev-vdW-DF2": -4.33, "r²SCAN+rVV10 with spin–orbit coupling": -4.23}, "above_the_valence_band_eV": {"HSE06": 2.14, "screened hybrid": 2.65, "r²SCAN+rVV10": 2.03, "rev-vdW-DF2": 1.83, "r²SCAN+rVV10 with spin–orbit coupling": 2.01}, "below_the_conduction_band_eV": {"HSE06": 0.13, "screened hybrid": 0.53, "r²SCAN+rVV10": 0.04, "rev-vdW-DF2": -0.37, "r²SCAN+rVV10 with spin–orbit coupling": 0.04}}], "agreement_of_the_methods": "HSE06, r²SCAN+rVV10 and rev-vdW-DF2 agree on the sign of the formation energy from the elements, and span 0.64 eV, or 16% of the largest. HSE06, screened hybrid, r²SCAN+rVV10 and rev-vdW-DF2 agree on its charge at mid-gap. From the vacuum, the 4 functionals' (+2/+1) levels span 0.27 eV, or 12% of HSE06's gap. From the vacuum, the 4 functionals' (+1/0) levels span 0.20 eV, or 9% of HSE06's gap. From the vacuum, the 4 functionals' (0/-1) levels span 0.17 eV, or 7% of HSE06's gap. From the vacuum, the 4 functionals' (-1/-2) levels span 0.09 eV, or 4% of HSE06's gap.", "states": [{"charge": 2, "method": "HSE06", "net_spin_μB": 0, "structure": "One Se lies 1.13 Å from the sheet's middle plane, with 1 Cu at 2.25 Å and 3 In at 2.67, 2.86 and 2.92 Å. One Cu lies 0.79 Å outwards and 0.86 Å sideways from a site of In, with 2 Se at 2.25 Å. From it, that site's other neighbours are 1 In at 3.72 Å. A site of Se is empty, and around it In–In is 5.02 Å, against 4.04 Å in the perfect sheet. A site of Se is empty, and around it In–In is 4.44 Å, against 4.04 Å in the perfect sheet. The sheet bends by 0.4 Å across the cell.", "Bader_charges_e": ["Se -0.85", "Cu +0.31"], "one_electron_levels_in_the_gap_eV": {"HSE06": ["1.88: empty, 71% on In, 27% on Se"], "r²SCAN+rVV10 with spin–orbit coupling": ["1.45 (×2): empty", "1.91 (×2): empty", "1.96 (×2): empty"]}, "charge_correction_eV": 2.68, "nearest_atoms": ["Se -0.71 -0.64 1.02", "Cu 1.18 -0.68 2.24", "Se 3.13 -1.28 3.15", "In 0.40 -0.18 -1.36", "In -3.42 0.28 0.91", "In -1.13 -3.53 0.98", "In 3.25 3.79 1.40", "In 2.90 -3.43 1.62", "In -1.76 3.89 1.09", "In 4.87 0.03 1.70", "Se -3.15 -4.42 2.43", "Se -5.11 -1.04 2.41", "Se 0.68 -4.52 2.59", "Se -3.29 2.36 2.52", "Se -1.26 5.87 2.66", "In -3.44 0.09 -1.87", "Se 2.79 5.95 2.75", "Se -1.38 -1.17 -2.97", "Se 4.87 2.44 2.88"], "next_states_found": [{"higher_by_eV": {"HSE06": 0.4}, "net_spin_μB": 0, "structure": "One Cu lies 0.13 Å outwards and 0.67 Å sideways from a site of In, with 2 Se at 2.24 Å and 1 In at 2.74 Å. A site of Se is empty, and around it In–In is 5.12 Å, against 4.04 Å in the perfect sheet. The two sites are 2.64 Å apart."}]}, {"charge": 1, "method": "HSE06", "net_spin_μB": 1, "structure": "One Cu lies 0.13 Å outwards and 0.62 Å sideways from a site of In, with 2 Se at 2.31 Å and 1 In at 2.64 Å. A site of Se is empty, and around it In–In is 4.97 Å, against 4.04 Å in the perfect sheet. The two sites are 2.64 Å apart.", "largest_moments_μB": ["In 0.24", "Cu 0.22", "Se 0.12", "Se 0.12", "Se 0.09", "Se 0.09", "Se 0.07"], "Bader_charges_e": ["Cu +0.23"], "one_electron_levels_in_the_gap_eV": {"HSE06": ["0.36: up, filled, 57% on Se, 29% on In, 14% on Cu", "1.92: up, empty, 70% on In, 27% on Se", "1.32: down, empty, 47% on Se, 31% on In, 22% on Cu", "1.94: down, empty, 69% on In, 28% on Se"], "r²SCAN+rVV10 with spin–orbit coupling": ["0.44: filled", "0.90: empty", "1.51 (×2): empty"]}, "charge_correction_eV": 0.67, "nearest_atoms": ["Cu 0.00 -1.47 1.54", "Se 2.04 -1.96 2.51", "Se -2.04 -1.96 2.51", "In 0.00 -1.01 -1.06", "In 2.48 2.86 1.18", "In -2.48 2.86 1.18", "In -2.04 -4.36 1.41", "In 2.04 -4.36 1.41", "Se -2.02 4.95 2.66", "Se 2.02 4.95 2.66", "Se 4.07 1.48 2.67", "Se -4.07 1.48 2.67", "In 4.10 -0.85 1.34", "In -4.10 -0.85 1.34"], "next_states_found": [{"higher_by_eV": {"HSE06": 0.22}, "net_spin_μB": 1, "structure": "One Se lies 1.05 Å from the sheet's middle plane, with 1 Cu at 2.25 Å and 3 In at 2.69, 2.84 and 2.91 Å. One Cu lies 0.78 Å outwards and 0.86 Å sideways from a site of In, with 2 Se at 2.23 and 2.25 Å. From it, that site's other neighbours are 1 In at 3.80 Å. A site of Se is empty, and around it In–In is 3.54 Å, against 4.04 Å in the perfect sheet. A site of Se is empty, and around it In–In is 4.43 Å, against 4.04 Å in the perfect sheet. The sheet bends by 0.4 Å across the cell."}]}, {"charge": 0, "method": "HSE06", "net_spin_μB": 0, "structure": "One Cu lies 0.11 Å outwards and 0.50 Å sideways from a site of In, with 2 Se at 2.39 Å and 1 In at 2.57 Å. A site of Se is empty, and around it In–In is 4.77 Å, against 4.04 Å in the perfect sheet. The two sites are 2.65 Å apart.", "Bader_charges_e": ["Cu +0.17"], "one_electron_levels_in_the_gap_eV": {"HSE06": ["0.12 (×2): filled, 64% on Se, 34% on In", "0.67: filled, 50% on Se, 29% on In, 20% on Cu", "1.97: empty, 67% on In, 30% on Se"], "r²SCAN+rVV10 with spin–orbit coupling": ["0.10 (×2): filled", "0.26 (×2): filled", "1.98 (×2): empty", "2.04 (×2): empty"]}, "nearest_atoms": ["Cu 0.00 -1.42 1.52", "In 0.00 -0.89 -0.99", "Se 1.98 -2.05 2.71", "Se -1.98 -2.05 2.70", "In 2.38 2.73 1.07", "In -2.39 2.73 1.06", "In 2.00 -4.34 1.46", "In -2.00 -4.35 1.46", "In 3.94 -0.99 1.39", "In -3.95 -0.99 1.39", "Se -2.00 4.84 2.56", "Se 2.00 4.84 2.56", "Se 4.00 1.42 2.60", "Se -4.00 1.42 2.60"], "next_states_found": [{"higher_by_eV": {"HSE06": 0.06}, "net_spin_μB": 0, "structure": "One Se lies 1.17 Å from the sheet's middle plane, with 1 Cu at 2.47 Å and 3 In at 2.72, 2.76 and 2.91 Å. One Cu lies 0.49 Å outwards and 1.03 Å sideways from a site of In, with 2 Se at 2.47 and 2.52 Å and 2 In at 2.73 and 2.85 Å. From it, that site's other neighbours are 1 In at 3.54 Å. A site of Se is empty, and around it In–In is 3.32 Å, against 4.04 Å in the perfect sheet. A site of Se is empty, and around it In–In is 4.23 Å, against 4.04 Å in the perfect sheet. The sheet bends by 0.3 Å across the cell."}, {"higher_by_eV": {"HSE06": 0.12}, "net_spin_μB": 0, "structure": "One Cu lies 1.08 Å outwards and 0.82 Å sideways from a site of In, with 2 Se at 2.25 Å. From it, that site's other neighbours are 1 In at 4.98 Å. A site of Se is empty, and around it In–In is 2.98 Å, against 4.04 Å in the perfect sheet. The two sites are 2.64 Å apart. Of the host's atoms, these have drawn together: In–In from 4.04 to 2.98 Å."}]}, {"charge": -1, "method": "HSE06", "net_spin_μB": 1, "structure": "One Cu lies 0.50 Å sideways from a site of In, with 2 Se at 2.33 Å and 1 In at 2.67 Å. A site of Se is empty, and around it In–In is 3.02 Å, against 4.04 Å in the perfect sheet. The two sites are 2.64 Å apart. Of the host's atoms, these have drawn together: In–In from 4.04 to 3.02 Å.", "largest_moments_μB": ["In 0.24", "Cu 0.20", "Se 0.11", "Se 0.09", "Se 0.09", "Se 0.08", "Se 0.08"], "Bader_charges_e": ["Cu +0.21"], "one_electron_levels_in_the_gap_eV": {"HSE06": ["0.13: up, filled, 65% on Se, 34% on In", "0.45: up, filled, 50% on Se, 38% on In, 13% on Cu", "0.72: up, filled, 52% on In, 44% on Se", "0.15: down, filled, 65% on Se, 35% on In", "0.66: down, filled, 60% on In, 37% on Se", "1.49: down, empty, 47% on Se, 32% on In, 21% on Cu"], "r²SCAN+rVV10 with spin–orbit coupling": ["0.04 (×2): filled", "0.15 (×2): filled", "0.48: filled", "0.59: filled", "0.71: filled", "1.09: empty"]}, "charge_correction_eV": 0.67, "nearest_atoms": ["Cu 0.00 -1.42 1.42", "In -1.51 2.50 1.43", "In 1.51 2.50 1.43", "Se 1.98 -2.05 2.48", "Se -1.98 -2.04 2.48", "In 0.00 -0.91 -1.20", "In 2.01 -4.42 1.39", "In -2.01 -4.42 1.39", "Se 3.77 1.45 2.58", "Se -3.77 1.45 2.58", "Se -1.96 4.89 2.63", "Se 1.96 4.89 2.63", "In 4.00 -0.87 1.34", "In -4.00 -0.87 1.34"], "next_states_found": [{"higher_by_eV": {"HSE06": 0.08}, "net_spin_μB": 1, "structure": "One Cu lies 0.45 Å sideways from a site of In, with 2 Se at 2.40 Å and 1 In at 2.57 Å. A site of Se is empty, and around it In–In is 3.37 Å, against 4.04 Å in the perfect sheet. The two sites are 2.64 Å apart."}]}, {"charge": -2, "method": "HSE06", "net_spin_μB": 0, "structure": "One Cu lies 0.44 Å sideways from a site of In, with 2 Se at 2.41 Å and 1 In at 2.56 Å. A site of Se is empty, and around it In–In is 2.97 Å, against 4.04 Å in the perfect sheet. The two sites are 2.64 Å apart. Of the host's atoms, these have drawn together: In–In from 4.04 to 2.97 Å.", "Bader_charges_e": ["Cu +0.16"], "one_electron_levels_in_the_gap_eV": {"HSE06": ["0.09 (×3): filled, 63% on Se, 36% on In", "0.21: filled, 57% on Se, 23% on Cu, 20% on In", "0.29: filled, 59% on Se, 25% on In, 16% on Cu", "0.70: filled, 47% on In, 42% on Se, 11% on Cu", "0.93: filled, 46% on Se, 42% on In, 12% on Cu"], "r²SCAN+rVV10 with spin–orbit coupling": ["0.02 (×4): filled", "0.08 (×2): filled", "0.12 (×4): filled", "0.26 (×2): filled", "0.69 (×4): filled", "1.00 (×2): filled"]}, "charge_correction_eV": 2.71, "nearest_atoms": ["Cu 0.00 -1.39 1.37", "In -1.49 2.43 1.37", "In 1.49 2.43 1.37", "Se 1.92 -2.09 2.65", "Se -1.92 -2.09 2.65", "In 0.00 -0.84 -1.13", "In -1.99 -4.36 1.40", "In 1.99 -4.36 1.40", "Se 3.74 1.41 2.56", "Se -3.74 1.41 2.56", "In 3.86 -0.96 1.36", "In -3.86 -0.96 1.37", "Se -1.96 4.85 2.58", "Se 1.96 4.85 2.58"]}], "lowest_neutral_shapes_of_the_search": [{"method": "r²SCAN+rVV10, roughly, in the small cell", "above_the_lowest_eV": 0.0, "net_spin_μB": 0, "structure": "One Cu lies 0.09 Å outwards and 0.54 Å sideways from a site of In, with 2 Se at 2.35 and 2.37 Å and 1 In at 2.52 Å. A site of Se is empty, and around it In–In is 4.68 Å, against 4.01 Å in the perfect sheet. The two sites are 2.65 Å apart."}, {"method": "r²SCAN+rVV10, roughly, in the small cell", "above_the_lowest_eV": 0.13, "net_spin_μB": 0, "structure": "One Se lies 1.26 Å from the sheet's middle plane, with 1 Cu at 2.41 Å and 3 In at 2.71, 2.75 and 3.08 Å. One Cu lies 0.46 Å outwards and 1.12 Å sideways from a site of In, with 2 Se at 2.41 and 2.53 Å and 2 In at 2.62 and 2.80 Å. From it, that site's other neighbours are 1 In at 3.42 Å. A site of Se is empty, and around it In–In is 3.35 Å, against 4.01 Å in the perfect sheet. A site of Se is empty, and around it In–In is 4.29 Å, against 4.01 Å in the perfect sheet."}, {"method": "r²SCAN+rVV10, roughly, in the small cell", "above_the_lowest_eV": 0.32, "net_spin_μB": 0, "structure": "One Se lies 1.23 Å inwards and 0.72 Å sideways from a site of Se, with 1 Cu at 2.45 Å and 3 In at 2.74, 2.76 and 3.04 Å. One Cu lies 0.35 Å outwards and 1.09 Å sideways from a site of In, with 2 Se at 2.45 and 2.51 Å and 3 In at 2.70, 2.78 and 3.13 Å. Around a taken site of In, In–Se has closed from 4.67 to 4.01 Å. A site of Se is empty, and around it In–In is 3.37 Å, against 4.01 Å in the perfect sheet."}, {"method": "r²SCAN+rVV10, roughly, in the small cell", "above_the_lowest_eV": 0.32, "net_spin_μB": 0, "structure": "One Cu lies 0.11 Å outwards and 0.51 Å sideways from a site of In, with 2 Se at 2.27 Å and 1 In at 2.61 Å. A site of Se is empty, and around it In–In is 3.11 Å, against 4.01 Å in the perfect sheet. The two sites are 2.65 Å apart. Of the host's atoms, these have drawn together: In–In from 4.01 to 3.11 Å."}], "run_times": ["r²SCAN+rVV10 single point in our DFT code (36 atoms): 12 s on 4 vCPUs (AMD EPYC).", "r²SCAN+rVV10 rough relaxations of the search, up to eight in turn, in our DFT code, 19 runs (35 atoms): 36 to 825 s each on 4 vCPUs (AMD EPYC 9755).", "relaxations with a learned potential, and not DFT (35 atoms): 2 s on one shared H100.", "r²SCAN+rVV10 single point in our DFT code, 7 runs (143 to 144 atoms): 79 to 432 s each on 16 vCPUs (AMD EPYC, AMD EPYC 9755).", "r²SCAN+rVV10 relaxation in our DFT code, 10 runs (143 atoms): 265 to 809 s each on 16 vCPUs (AMD EPYC 9755, Intel Xeon 6975P-C).", "HSE06 single point in our DFT code (144 atoms): 15 s on one H200.", "HSE06 relaxation in our DFT code, 17 runs (143 atoms): 16 to 49 s each on one H100.", "HSE06 search for a lower electronic state in our DFT code, 7 runs (143 atoms): 55 to 69 s each on one H100.", "r²SCAN+rVV10 search for a lower electronic state in our DFT code, 4 runs (143 atoms): 772 to 1,091 s each on 16 vCPUs (AMD EPYC 9755).", "screened hybrid single point in our DFT code (144 atoms): 53 s on one H200.", "screened hybrid single point with a search for a lower electronic state in our DFT code, 5 runs (143 atoms): 76 to 204 s each on one H100.", "rev-vdW-DF2 single point in our DFT code (144 atoms): 48 s on 16 vCPUs (AMD EPYC).", "rev-vdW-DF2 relaxation with a search for a lower electronic state in our DFT code, 5 runs (143 atoms): 234 to 638 s each on 16 vCPUs (AMD EPYC 9755).", "r²SCAN+rVV10 spin–orbit single point in our DFT code (144 atoms): 18 s on one H200.", "r²SCAN+rVV10 spin–orbit single point with a search for a lower electronic state in our DFT code, 5 runs (143 atoms): 30 to 55 s each on one H100.", "r²SCAN+rVV10 search for a lower electronic state in our DFT code, in which at least one calculation stopped for want of memory (143 atoms): 516 s on 16 vCPUs (AMD EPYC 9755).", "r²SCAN+rVV10 search for a lower electronic state in our DFT code (143 atoms): 20 s on one H100."]}